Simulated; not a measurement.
{"formula": "KCdAs", "space_group": "P4/nmm", "property": "band gap under pressure", "method": {"name": "r²SCAN+rVV10, from cells of slightly less and more volume with the shape and atoms relaxed, at 0 K", "program": "dft", "known_error": "In our tests of r²SCAN on nine mostly stiff crystals without moments, the gap's dE/d ln V was on average 1.0 eV from the measured one and its dE/dP 7 meV per GPa, though a soft crystal's error per GPa can be many times that."}, "caution": "The crystal's structure or ground state is in some doubt; see the notes after the results.", "structure": {"origin_choice": 2, "cell": {"a": 4.538, "c": 7.852}, "sites": [["K", "2c", 0.25, 0.25, 0.3506], ["Cd", "2a", 0.75, 0.25, 0], ["As", "2c", 0.25, 0.25, 0.7919]], "relaxed_in": "r²SCAN+rVV10", "starting_structure": "a calculated one from the Materials Project"}, "values": {"gap_slope_with_pressure_meV_per_GPa": 77.5, "gap_slope_with_log_volume_eV": -2.51, "least_direct_gap_slope_with_log_volume_eV": -2.71, "hydrostatic_bulk_modulus_GPa": 32.3}, "ground_state": {"method": "r²SCAN+rVV10", "program": "dft", "energy_above_hull_meV_per_atom": 0, "band_gap_eV": 0.65, "magnetic_order": "none"}, "notes_on_the_results": {"notes": ["With 2% less and more volume (steps of 0.02 in ln V), and the shape and atoms relaxed, the pressure changes by +0.68 and −0.61 GPa, which is a bulk modulus of 32.3 GPa. Each 1% of volume changes a by 0.28% and c by 0.44%.", "The r²SCAN+rVV10 gap changes by +51 meV when squeezed and by −49 meV when stretched, so dE/d ln V is −2.51 eV and dE/dP is 77.5 meV per GPa.", "The least direct gap changes by +56 meV when squeezed and by −53 meV when stretched, so its dE/d ln V is −2.71 eV and its dE/dP is 83.8 meV per GPa.", "The remaining notes are on the crystal's structure and ground state.", "At its size, the gap in r²SCAN+rVV10 is typically 20 to 40% too narrow, by our tests, and can be under half the real one."]}, "run_times": {"this_property": ["r²SCAN+rVV10 relaxation in a fixed cell, 5 runs (6 atoms, 216 k-points): from 12 s (1 step) to 18 s (4 steps) on 4 vCPUs (AMD EPYC), summing to 75 s.", "r²SCAN+rVV10 single point with band energies, 3 runs (6 atoms, bands at 25 k-points): from 8 s to 10 s (both of those: 128 k-points) on 4 vCPUs (AMD EPYC), summing to 27 s.", "Together these used 6.8 vCPU-minutes."]}}